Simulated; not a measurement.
{"formula": "Hf2ZnGa", "space_group": "Amm2", "property": "orbital make-up of the electronic states", "method": {"name": "r²SCAN, with Löwdin's projections of the states", "program": "our DFT code", "known_error": "In our tests on 61 crystals, our DFT code and VASP agreed within 0.05 eV on a centre and 1 point on a share nine times in ten, but another choice of orbitals often changes a share by 10 to 60% of itself, and typically moves a centre by 0.1 eV, or by 0.3 for an early metal's d and 0.7 for a metal's p."}, "notes": ["Our DFT code projects the states on free atoms' orbitals, made orthogonal by Löwdin's method, and our own script averages over energy, so counts and shares are approximate.", "A shell's centre is the mean energy of the middle 80% of its filled states, over all its element's atoms, and its marks are the means around their 10% and 90% points. Its count includes its share of the bonds, so a formally empty shell has one too.", "In our tests against measurement (in arXiv:1505.05245 and arXiv:2007.11150), r²SCAN put the d states of Zn and Cd 1.6 to 3.2 eV too high.", "Energies are from the Fermi level, and states are counted down to −17 eV. A shell may have gaps between its marks, so its centre is a mean and needn't be a level. Weight in a distant band can pull a mark far out, and the centre too.", "Densities of states are of both spins, and are converged to about 5%, except beside narrow peaks and in dips. Those at the Fermi level are averaged over about 0.1 eV, so beside a steep edge they take in its tail.", "The rest of the states lies in shells that aren't named, such as most elements' outer s, or in no orbital, as between the atoms. Most metals' empty p shells aren't projected on, so their neighbours' counts and shares take in part of that weight.", "These states are calculated without spin–orbit coupling, which would split Hf 5d."], "structure": {"cell": {"a": 4.052, "b": 3.373, "c": 10.647}, "sites": [["Hf", "2a", 0, 0, 0], ["Hf", "2b", 0.5, 0, 0.3232], ["Zn", "2a", 0, 0, 0.7337], ["Ga", "2b", 0.5, 0, 0.592]], "relaxed_in": "r²SCAN", "starting_structure": "a calculated one from the Alexandria database"}, "values": {"filled_shells": {"Hf 5d": {"electrons_per_atom": 3.2, "centre_eV": -1.74, "lower_mark_eV": -5.5, "upper_mark_eV": -0.3}, "Zn 3d": {"electrons_per_atom": 9.9, "centre_eV": -7.4, "lower_mark_eV": -7.6, "upper_mark_eV": -7.1}, "Ga 4s": {"electrons_per_atom": 1.2, "centre_eV": -6.99, "lower_mark_eV": -9.0, "upper_mark_eV": -3.4}, "Ga 4p": {"electrons_per_atom": 2.7, "centre_eV": -2.78, "lower_mark_eV": -6.5, "upper_mark_eV": -0.8}}, "states_at_the_fermi_level_per_eV_per_atom": 0.61, "mean_states_per_eV_per_atom_in_ranges_from_the_fermi_level": {"−1.5 to 0 eV": 0.8, "−0.3 to 0 eV": 0.74, "0 to 0.3 eV": 0.57, "0 to 1.5 eV": 0.47}, "shares_at_the_fermi_level_percent": {"Hf 5d": 82, "Ga 4p": 8, "Zn 3d": 1, "the rest": 9}, "states_at_the_fermi_level_per_eV_per_atom_of_its_element": {"Hf 5d": 0.99, "Zn 3d": 0.027, "Ga 4s": 0.011, "Ga 4p": 0.2}}, "ground_state": {"method": "r²SCAN", "program": "our DFT code", "energy_above_hull_meV_per_atom": 37, "magnetic_order": "none"}, "notes_on_the_results": {"notes": ["Within 1.5 eV of the Fermi level the density of states, per eV and atom and averaged over about 0.1 eV, is highest (1.16) at −0.45 eV. It stays above half of that from −1.98 to +0.08 eV, which reaches beyond those 1.5 eV. Within 1.5 eV of the Fermi level it is lowest (0.31) at +1.45 eV."]}, "run_times": {"this_property": ["Our DFT code, r²SCAN single point with density of states (4 atoms, 1,089 k-points, 6,400-point k-mesh for the density of states): 30 s on 16 vCPUs (Intel Xeon)."]}}